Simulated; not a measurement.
{"formula": "U2Ga3Al", "space_group": "P6_3/mmc", "property": "electric field gradients and quadrupole couplings", "method": {"name": "r²SCAN", "program": "dft", "known_error": "In our tests on 74 crystals, none a known magnet or with a U, 83 quadrupole couplings lay typically 10% from the measured ones, but small ones can be far off, and in four salts with nearly degenerate d orbitals Fe's Mössbauer splittings were mostly 1.6 to 3 times too large."}, "notes": ["The gradients are for atoms at rest. Vzz is the tensor's principal value of largest size. A coupling is the size of eQVzz/h, for the isotope's tabulated quadrupole moment Q (Stone, IAEA, INDC(NDS)-0833, 2021).", "Spin–orbit coupling is left out, which can move the gradients at and beside U. In our tests it moved some heavy elements' by next to nothing, and Bi's in Bi₂Se₃ by over half.", "The gradients are those of the magnetic state, whose order, uneven filling of the orbitals or slight distortion can give a site a gradient or an asymmetry that the structure's symmetry forbids. Where it makes a site's atoms differ, the largest is given. An NQR line leaves out the hyperfine field of that order, which would split it.", "The remaining notes are on the crystal's structure and ground state.", "A partly filled 5f shell has several states in r²SCAN, and a calculation can end in one that is up to 0.1 eV per atom above the lowest, with another gap and another ranking of the magnetic orders. In our tests, r²SCAN's volumes for metals with moments on uranium ran from 4% too small to 7% too large.", "DFT can miss strong correlation in the 5f bands of uranium, so the real states at the Fermi level may be quite different.", "r²SCAN can give a metal moments that are too large, or that the real one lacks, and can choose the wrong order."], "caution": "Some of these results are doubtful; see the notes after them.", "structure": {"cell": {"a": 5.681, "c": 8.201}, "sites": [["U", "4f", "1/3", "2/3", 0.0916], ["Ga", "6h", 0.8231, 0.6462, 0.25], ["Al", "2a", 0, 0, 0]], "relaxed_in": "r²SCAN", "starting_structure": "a calculated one from the Alexandria database"}, "values": {"sites": {"U": {"Vzz_1e21_V_per_m2": null}, "Ga": {"Vzz_1e21_V_per_m2": 7.4, "asymmetry": 0.04, "isotope": "69Ga", "quadrupole_coupling_size_MHz": 30.6, "highest_NQR_line_MHz": 15.3}, "Al": {"Vzz_1e21_V_per_m2": 1.1, "asymmetry": 0.0, "Vzz_axis": "along c", "isotope": "27Al", "quadrupole_coupling_size_MHz": 3.9, "highest_NQR_line_MHz": 1.17}}}, "ground_state": {"method": "r²SCAN", "program": "dft", "energy_above_hull_meV_per_atom": 19, "magnetic_order": "antiferromagnetic"}, "notes_on_the_results": {"notes": ["In 10²¹ V/m², Vzz comes out as +38.2 (asymmetry 0.00) at U. That isn't given as a value, since the f shell may be partly filled, and this calculation can't be relied on for which of its orbitals are filled.", "By Löwdin's projections, Al's p orbital along the axis of Vzz holds 0.60 electrons, and the two across it 0.69 each on average. These counts move charge from anions to cations, so they compare only between sites with like neighbours, and to about 0.03 electron. In our tests an imbalance of under 0.2 electron followed the gradient poorly.", "At Ga, a coarser mesh of k-points may change the gradient by up to a quarter, or by 0.04 × 10²¹ V/m² where it is small.", "The remaining notes are on the crystal's structure and ground state.", "The ground state's moments on uranium are the spins alone, without the orbital moments that spin–orbit coupling brings. The real moments on uranium, and their order, may be quite different, and in many such metals they vanish."]}, "run_times": {"this_property": ["r²SCAN single point with electric field gradients, 2 runs (12 atoms, spin-polarised): 1.7 min (486 k-points) and 3.1 min (968 k-points) on 16 vCPUs (Intel Xeon).", "r²SCAN single point (12 atoms, 486 k-points, spin-polarised): 1.8 min on 16 vCPUs (Intel Xeon).", "Together these used 1.8 vCPU-hours."]}}